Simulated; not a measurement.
{"material": "amorphous SiO₂/largely crystalline HfO₂ with an oxide layer of 75% Ga and 25% Nb", "family": "dipole layers between amorphous silica and largely crystalline hafnia", "design": {"dopant": "Nb", "codopant": "Ga", "share": 75}, "added_cations_1e14_per_cm2": {"Ga": 5.44, "Nb": 1.81}, "method": "Learned potentials made this structure. NEP89 quenched the two films, and PET-MAD relaxed them, and then, with every mass set to 25 u, melted the middle of the stack at 5000 K, held it at 3200 K for 4.5 ps, cooled it to 1400 K in 9 ps and then to 100 K, and relaxed it. r²SCAN at 500 eV (PAW, Γ point, dipole correction) then relaxed it for up to 12 steps, towards 0.12 eV/Å. Atoms tagged 0 stayed where the potentials put them, and those tagged 2 moved as one body. The undoped stacks' and crystalline oxides' values were calculated beforehand in the DFT code, with the same PAW files. A threshold shift is the vacuum step of a blank, which is the same stack with a layer of HfO₂, less this stack's.", "check_against_measurements": "This method missed its check: for six elements, differences between mean shifts were 0.32 V off, where 0.25 was allowed and predicting no change gives 0.44. That supports a large change's direction, and not its size. The other quantities are unchecked. No measured shift was compared for Ga. No measured shift was compared for Nb.", "limits": "There is no silicon channel, gate metal or fixed charge, and the layer was put at the interface by hand. The potentials have no explicit long-range electrostatics. PET-MAD's energies favour large dipoles more than r²SCAN's do, so it probably exaggerates differences between layers. The slab's free faces can set its gap. The melt's height is fixed by an assumed volume for each oxide, which the added thickness mostly repeats.", "note": "This is one small glass. Its step scatters from glass to glass by 0.6 to 1.2 V, depending on the layer, so only the mean of many is a prediction. A state's shares are as the DFT code divides it among the atoms, and another division would give other shares.", "zero_of_the_shifts": "The blank only adds HfO₂ to HfO₂, which should shift nothing, yet its vacuum step lies 0.26 ± 0.05 V from that of the stack with no layer, for an unknown cause. So the zero of these shifts is unsure by about that much, and those from the blank were mostly more negative than the measured ones.", "threshold_shift_of_all_cells_V": {"mean": 0.107, "standard_error": 0.062, "cells": 126, "mean_from_the_stack_with_no_layer": 0.369}, "r2SCAN": {"vacuum_step_hafnia_less_silica_eV": -1.301, "slab_gap_eV": 3.502, "highest_filled_state_shares": {"O": 0.96, "Si": 0.0, "Hf": 0.03, "Nb": 0.0, "Ga": 0.01}, "lowest_empty_state_shares": {"O": 0.33, "Si": 0.02, "Hf": 0.01, "Nb": 0.62, "Ga": 0.02}, "threshold_shift_V": 0.332, "largest_force_left_eV_per_angstrom": 0.114, "dopants": {"Ga": {"effective_coordination_number": 3.95, "oxygen_bond_angstrom": 1.848, "share_of_its_oxygens_on_Si": 0.21, "share_of_its_oxygens_on_Hf": 0.58}, "Nb": {"effective_coordination_number": 4.57, "oxygen_bond_angstrom": 1.915, "share_of_its_oxygens_on_Si": 0.3, "share_of_its_oxygens_on_Hf": 0.4}}, "Si_O_Si_bridges": 42, "oxygens_on_one_Si": 12, "O_O_bonds": 0}, "structure_from_the_learned_potentials": {"cell_angstrom": [10.5, 10.5, 29.0], "elements": "O O O Si O O Si O O Si Si Si O O Si Si O Si O Si O Si Si Si O O Si O Si O O O Si Si O O Si O O Si O O Si O O O O O O O O O O Si O Si Si O O Si O O O O O O O O Si O O O O Hf Hf O O O O O O O O Hf Hf O O Hf O O O Hf O O O O Hf Hf O O O O Hf O Hf O O O Hf O Hf Hf O O O O O Hf Hf Hf O O O Hf Hf O O Hf O Hf O O O Hf O Hf O O O O Hf O Hf O O O O O O Nb Ga O Ga Ga Nb Ga O O O O Ga O O O O Ga", "tags": "0110111100111100010000100000110111010111101111010000110011100111100010102121122122212112121111111122221112222122121112211221221112222211211222111111111111111111111111", "positions_angstrom": [[9.99, 1.163, 5.484], [7.161, 1.139, 11.069], [4.139, 8.142, 13.758], [6.334, 0.602, 7.274], [10.322, 8.165, 9.393], [10.169, 1.602, 16.461], [9.156, 4.889, 14.23], [0.538, 9.475, 11.441], [8.33, 4.993, 7.976], [7.31, 4.896, 9.241], [0.285, 1.652, 9.33], [3.704, 7.582, 9.425], [8.42, 9.342, 10.683], [0.85, 2.903, 10.201], [10.016, 8.405, 7.865], [2.273, 7.023, 7.094], [2.165, 5.665, 6.196], [5.855, 6.676, 11.361], [5.89, 4.426, 8.56], [10.462, 2.546, 6.273], [2.137, 4.033, 8.265], [7.879, 7.685, 6.051], [4.163, 3.09, 11.348], [8.198, 4.75, 6.36], [9.816, 9.944, 7.364], [5.176, 10.099, 6.722], [4.969, 8.501, 6.944], [7.59, 0.715, 6.255], [6.462, 2.568, 10.858], [6.995, 6.102, 10.295], [8.616, 7.689, 7.488], [9.608, 3.484, 14.978], [0.46, 6.066, 12.094], [9.835, 8.558, 10.872], [2.608, 6.528, 8.619], [7.569, 3.558, 10.179], [9.007, 10.452, 6.039], [3.221, 2.535, 12.504], [3.263, 4.179, 10.594], [7.969, 0.243, 9.978], [2.765, 0.109, 11.879], [3.49, 7.952, 6.499], [4.084, 7.426, 19.987], [8.256, 9.115, 16.528], [9.345, 1.061, 9.758], [4.973, 2.234, 10.196], [8.546, 9.016, 5.287], [9.817, 7.207, 11.744], [6.987, 0.029, 8.639], [0.841, 7.789, 7.143], [8.214, 6.169, 5.517], [1.482, 3.083, 5.912], [4.431, 6.749, 10.585], [2.634, 1.15, 13.123], [6.249, 7.796, 6.206], [5.566, 3.624, 7.161], [1.794, 4.203, 9.88], [6.258, 8.163, 11.881], [1.426, 0.488, 9.501], [2.477, 4.132, 6.68], [10.492, 2.224, 7.856], [10.07, 4.946, 12.902], [3.569, 0.78, 14.373], [2.795, 8.795, 9.999], [5.573, 5.862, 12.755], [5.664, 2.043, 7.474], [4.088, 3.887, 6.533], [4.992, 8.235, 8.533], [1.894, 9.96, 10.685], [6.736, 4.058, 6.113], [1.004, 5.416, 10.675], [9.41, 3.754, 5.93], [3.607, 0.342, 21.699], [9.437, 0.3, 19.669], [2.194, 5.598, 22.184], [1.609, 6.653, 13.053], [10.291, 8.945, 19.871], [8.815, 2.1, 23.664], [8.817, 9.096, 23.665], [2.393, 5.16, 20.147], [1.079, 0.349, 21.899], [6.33, 3.85, 21.899], [0.757, 9.1, 23.711], [6.592, 2.083, 18.519], [10.111, 0.348, 23.291], [0.298, 4.013, 18.058], [0.569, 0.231, 18.331], [2.195, 9.098, 22.184], [6.277, 0.112, 13.585], [8.816, 5.6, 23.666], [3.144, 9.912, 17.784], [9.198, 3.89, 19.586], [7.752, 2.287, 20.14], [5.572, 0.3, 18.193], [5.578, 3.921, 18.323], [4.909, 6.025, 19.747], [6.314, 5.836, 18.2], [5.424, 1.011, 15.08], [8.858, 7.343, 21.707], [3.565, 9.096, 23.657], [8.859, 0.344, 21.708], [0.757, 2.1, 23.712], [1.43, 8.926, 18.508], [2.354, 9.473, 20.177], [1.403, 5.662, 18.528], [6.331, 0.351, 21.899], [3.606, 3.846, 21.701], [1.078, 3.848, 21.896], [4.859, 7.348, 23.286], [10.291, 5.62, 19.92], [7.447, 9.1, 22.192], [2.193, 2.1, 22.184], [6.148, 5.477, 16.08], [6.005, 2.099, 23.712], [5.489, 7.707, 17.64], [2.018, 2.729, 16.1], [10.309, 2.165, 19.712], [4.858, 0.348, 23.284], [10.111, 3.848, 23.29], [1.092, 2.158, 18.017], [2.618, 2.122, 19.403], [1.08, 7.348, 21.898], [6.332, 7.35, 21.901], [3.939, 3.817, 19.561], [4.859, 3.848, 23.285], [6.005, 5.598, 23.713], [7.662, 5.564, 19.919], [6.937, 9.274, 17.966], [8.016, 6.909, 17.792], [7.445, 2.1, 22.191], [3.564, 2.097, 23.654], [3.566, 5.6, 23.656], [0.758, 5.598, 23.711], [10.111, 7.348, 23.29], [4.862, 8.843, 19.962], [9.163, 7.268, 19.524], [3.608, 7.344, 21.699], [5.017, 2.043, 19.898], [0.278, 7.281, 18.033], [8.856, 3.847, 21.708], [7.446, 5.599, 22.193], [6.005, 9.101, 23.712], [3.996, 0.195, 19.556], [6.921, 1.859, 16.239], [7.575, 4.522, 13.976], [2.817, 7.332, 18.938], [3.669, 5.354, 14.752], [8.147, 3.544, 17.869], [8.092, 0.562, 18.286], [5.866, 8.73, 13.678], [3.352, 3.991, 15.963], [6.976, 7.596, 14.583], [4.064, 8.64, 16.715], [8.61, 2.554, 16.361], [5.75, 4.839, 14.413], [2.801, 6.992, 14.382], [3.049, 4.528, 17.731], [1.089, 1.403, 13.539], [5.34, 9.626, 15.779], [2.616, 7.733, 16.071], [0.585, 2.26, 15.0], [7.741, 8.923, 19.832], [9.352, 6.154, 15.197], [5.664, 3.345, 12.122], [4.897, 3.188, 15.092], [8.297, 7.423, 15.918]]}, "structure_after_r2SCAN": {"cell_angstrom": [10.5, 10.5, 29.0], "elements": "O O O Si O O Si O O Si Si Si O O Si Si O Si O Si O Si Si Si O O Si O Si O O O Si Si O O Si O O Si O O Si O O O O O O O O O O Si O Si Si O O Si O O O O O O O O Si O O O O Hf Hf O O O O O O O O Hf Hf O O Hf O O O Hf O O O O Hf Hf O O O O Hf O Hf O O O Hf O Hf Hf O O O O O Hf Hf Hf O O O Hf Hf O O Hf O Hf O O O Hf O Hf O O O O Hf O Hf O O O O O O Nb Ga O Ga Ga Nb Ga O O O O Ga O O O O Ga", "tags": "0110111100111100010000100000110111010111101111010000110011100111100010102121122122212112121111111122221112222122121112211221221112222211211222111111111111111111111111", "positions_angstrom": [[9.99, 1.163, 5.484], [7.12, 1.152, 11.062], [4.22, 7.975, 13.623], [6.334, 0.602, 7.274], [10.314, 8.203, 9.391], [10.158, 1.474, 16.156], [9.204, 4.713, 13.865], [0.576, 9.456, 11.431], [8.33, 4.993, 7.976], [7.31, 4.896, 9.241], [0.262, 1.65, 9.332], [3.704, 7.56, 9.39], [8.435, 9.386, 10.712], [0.813, 2.904, 10.202], [10.016, 8.405, 7.865], [2.273, 7.023, 7.094], [2.165, 5.665, 6.196], [5.879, 6.716, 11.219], [5.89, 4.426, 8.56], [10.462, 2.546, 6.273], [2.137, 4.033, 8.265], [7.879, 7.685, 6.051], [4.077, 3.013, 11.34], [8.198, 4.75, 6.36], [9.816, 9.944, 7.364], [5.176, 10.099, 6.722], [4.969, 8.501, 6.944], [7.59, 0.715, 6.255], [6.409, 2.569, 10.842], [7.042, 6.169, 10.189], [8.616, 7.689, 7.488], [9.713, 3.321, 14.58], [0.439, 6.038, 11.887], [9.837, 8.584, 10.873], [2.608, 6.528, 8.619], [7.521, 3.578, 10.214], [9.007, 10.452, 6.039], [3.197, 2.371, 12.495], [3.169, 4.138, 10.664], [7.948, 0.257, 9.985], [2.924, -0.04, 11.751], [3.49, 7.952, 6.499], [4.249, 7.255, 19.536], [8.394, 8.928, 16.277], [9.313, 1.09, 9.755], [4.927, 2.231, 10.17], [8.546, 9.016, 5.287], [9.79, 7.203, 11.691], [6.987, 0.029, 8.639], [0.841, 7.789, 7.143], [8.214, 6.169, 5.517], [1.482, 3.083, 5.912], [4.416, 6.682, 10.521], [2.707, 0.912, 13.043], [6.249, 7.796, 6.206], [5.566, 3.624, 7.161], [1.756, 4.19, 9.844], [6.202, 8.238, 11.638], [1.405, 0.491, 9.494], [2.477, 4.132, 6.68], [10.492, 2.224, 7.856], [10.088, 4.805, 12.53], [3.596, 0.522, 14.313], [2.753, 8.762, 9.879], [5.733, 5.865, 12.595], [5.664, 2.043, 7.474], [4.088, 3.887, 6.533], [4.992, 8.235, 8.533], [1.909, 9.918, 10.62], [6.736, 4.058, 6.113], [0.958, 5.481, 10.435], [9.41, 3.754, 5.93], [3.739, 0.175, 21.241], [9.525, 0.075, 19.211], [2.327, 5.432, 21.726], [1.616, 6.556, 12.83], [10.41, 8.756, 19.454], [8.948, 1.933, 23.205], [8.95, 8.929, 23.207], [2.497, 4.982, 19.697], [1.212, 0.182, 21.44], [6.463, 3.684, 21.441], [0.89, 8.933, 23.252], [6.685, 1.977, 18.108], [10.244, 0.182, 22.833], [0.387, 3.847, 17.658], [0.646, 0.025, 17.865], [2.328, 8.932, 21.726], [6.249, 0.037, 13.533], [8.949, 5.434, 23.208], [3.24, 9.684, 17.316], [9.321, 3.747, 19.161], [7.853, 2.189, 19.7], [5.549, 0.308, 17.52], [5.624, 3.75, 17.877], [5.036, 5.824, 19.356], [6.462, 5.605, 17.798], [5.415, 0.78, 15.137], [8.991, 7.176, 21.248], [3.698, 8.93, 23.199], [8.992, 0.177, 21.25], [0.889, 1.933, 23.254], [1.531, 8.742, 18.064], [2.456, 9.347, 19.716], [1.51, 5.503, 18.082], [6.464, 0.184, 21.44], [3.738, 3.679, 21.243], [1.21, 3.682, 21.438], [4.991, 7.182, 22.828], [10.416, 5.476, 19.494], [7.579, 8.933, 21.733], [2.326, 1.933, 21.725], [6.216, 5.324, 15.667], [6.137, 1.932, 23.254], [5.584, 7.426, 17.327], [2.045, 2.537, 15.734], [10.375, 1.962, 19.267], [4.991, 0.181, 22.826], [10.244, 3.681, 22.832], [1.157, 1.971, 17.632], [2.708, 1.92, 18.993], [1.213, 7.181, 21.44], [6.464, 7.184, 21.442], [4.028, 3.65, 19.131], [4.991, 3.682, 22.827], [6.138, 5.432, 23.255], [7.788, 5.393, 19.515], [6.946, 9.146, 17.532], [8.165, 6.631, 17.351], [7.578, 1.933, 21.732], [3.696, 1.93, 23.196], [3.698, 5.433, 23.197], [0.891, 5.431, 23.252], [10.243, 7.181, 22.832], [4.987, 8.717, 19.476], [9.27, 7.101, 19.07], [3.74, 7.178, 21.241], [5.126, 1.854, 19.474], [0.367, 7.114, 17.584], [8.988, 3.68, 21.25], [7.578, 5.433, 21.734], [6.138, 8.934, 23.254], [4.06, 0.05, 19.087], [7.052, 1.756, 15.888], [7.646, 4.293, 13.634], [2.942, 7.168, 18.544], [3.716, 5.072, 14.299], [8.188, 3.517, 17.462], [8.065, 0.378, 17.95], [5.942, 8.654, 13.503], [3.401, 3.762, 15.571], [7.252, 7.598, 14.196], [4.136, 8.274, 16.391], [8.68, 2.525, 15.971], [5.806, 4.593, 14.058], [2.906, 6.758, 14.075], [3.118, 4.338, 17.314], [1.122, 1.037, 13.337], [5.514, 9.252, 15.571], [2.682, 7.33, 15.825], [0.597, 2.044, 14.678], [7.84, 8.734, 19.386], [9.453, 5.952, 14.84], [5.574, 3.326, 12.108], [4.95, 2.942, 14.886], [8.456, 7.263, 15.566]]}, "run_times": ["melt and quench of 2 cells with the learned potential PET-MAD, 64 runs (166 atoms): 2,062 to 4,913 s each on 4 vCPUs (AMD EPYC, Intel Xeon).", "r²SCAN relaxation, 128 runs (166 atoms): 105 to 1,262 s each on 16 vCPUs (AMD EPYC, Intel Xeon).", "HSE06 single point, 4 runs (166 atoms): 441 to 734 s each on 16 vCPUs (AMD EPYC)."]}